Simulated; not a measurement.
{"formula": "La3Ga5O12", "space_group": "Ia-3d", "property": "spin–orbit splittings at the band edges", "method": {"name": "r²SCAN with spin–orbit coupling", "program": "dft", "known_error": "In our tests on 11 semiconductors with no atom heavier than tellurium, r²SCAN's split-off energies were typically 5% under the measured ones (in Carrier and Wei, arXiv:cond-mat/0403409), while its gaps are usually too narrow, and its spin splittings have had only one test against measurement (Sakano et al., arXiv:1205.3005)."}, "notes": ["The bands, and so the gap, were made self-consistent with spin–orbit coupling, with no atom moved.", "The crystal has an inversion, which with time reversal keeps every level twofold, so no band's spins are split.", "The remaining notes are on the crystal's structure and ground state.", "The gap in r²SCAN is typically 20 to 30% too narrow, by our tests."], "structure": {"cell": {"a": 12.662}, "sites": [["La", "24c", 0.125, 0, 0.25], ["Ga", "16a", 0, 0, 0], ["Ga", "24d", 0.375, 0, 0.25], ["O", "96h", 0.0314, 0.0497, 0.6478]], "relaxed_in": "r²SCAN", "starting_structure": "a calculated one from the Materials Project"}, "values": {"r²SCAN_gap_without_the_coupling_eV": 3.66, "r²SCAN_gap_with_the_coupling_eV": 3.66, "valence_top_at": "Γ", "conduction_bottom_at": "Γ", "valence_spin_splitting_meV": 0, "valence_spin_splitting_coefficient_α_eV_Å": 0, "conduction_spin_splitting_meV": 0, "conduction_spin_splitting_coefficient_α_eV_Å": 0}, "ground_state": {"method": "r²SCAN", "program": "dft", "energy_above_hull_meV_per_atom": 0, "magnetic_order": "none"}, "notes_on_the_results": {"notes": ["Without the coupling, neither edge is a threefold level that lies clear of the other bands, so no split-off energy is given."]}, "run_times": {"this_property": ["r²SCAN+SOC single point with band energies (80 atoms, 3×3×3 k-mesh, with a search for the band edges): 94 min on 16 vCPUs (AMD EPYC)."]}}